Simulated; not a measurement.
{"formula": "Rh4Si3Sb", "space_group": "Pm", "property": "relaxed structure and formation energy", "method": {"name": "r²SCAN", "program": "dft", "known_error": "On alloys and other crystals with few anions or none in our tests, it missed measured formation enthalpies by 0.05 eV per atom and volumes by 1.5% on average. Its competing phases and elements may have used any of our builds. Put on one zero, their energies agreed within 0.13 meV per atom in nine of ten, but about one magnetic run in fifty ended in another state."}, "notes": ["A learned potential took the relaxation's first steps, and DFT finished it. No distortion of lower symmetry was looked for, except any that an order of spins or orbitals brings, so the crystal may be unstable against one.", "The values with spin–orbit coupling rest on a further run, with no atom moved. All the others leave it out.", "The hull is built from a list of measured and predicted phases of these elements, in the same method. Most of those were relaxed by a learned potential and then loosely by DFT, which in a few left the potential's cell as it was.", "In our tests the cohesive energies of 22 transition metals missed by 0.4 eV per atom on average, and a compound carries its elements' errors in proportion.", "The states at the Fermi level are averaged over about 0.1 eV.", "A label such as Rh1 counts that element's sites, in the structure's order.", "The formation energy is relative to fcc Rh, diamond Si and rhombohedral Sb.", "Our list of phases has no other structure of this formula, so none was compared."], "values": {"formation_energy_eV_per_atom": -0.712, "energy_above_hull_meV_per_atom": 74, "cohesive_energy_eV_per_atom": 5.5, "band_gap_eV": 0.0, "states_at_fermi_level_per_eV_per_atom": 0.2, "unenhanced_sommerfeld_coefficient_mJ_per_K2_per_mol_of_atoms": 0.47, "density_g_per_cm3": 8.48, "volume_Å3_per_atom": 15.12, "magnetic_order": "none", "formation_energy_with_spin_orbit_eV_per_atom": -0.707, "band_gap_with_spin_orbit_eV": 0.0, "states_at_fermi_level_with_spin_orbit_per_eV_per_atom": 0.2, "dimensions_of_bonding": 3, "is_polar": true, "nearest_neighbours_Å": {"Rh–Si": 2.37, "Rh–Sb": 2.55}, "neighbours": {"Rh1": "4 Si (1 at 2.37, 2 at 2.51 and 1 at 2.88 Å), 2 Sb at 2.55 Å and 4 Rh (1 at 2.80, 2 at 2.94 and 1 at 2.99 Å)", "Rh2": "4 Si (3 at 2.42 and 1 at 2.54 Å), 2 Sb at 2.67 Å and 2 Rh at 2.80 and 2.99 Å", "Rh3": "5 Si (2 at 2.43, 1 at 2.44 and 2 at 2.63 Å), 1 Sb at 2.60 Å and 4 Rh (1 at 2.78, 1 at 2.88 and 2 at 2.94 Å)", "Rh4": "5 Si (2 at 2.40, 1 at 2.44 and 2 at 2.52 Å), 1 Sb at 2.59 Å and 2 Rh at 2.78 and 2.88 Å", "Si1": "6 Rh (5 at 2.42 to 2.52 and 1 at 2.88 Å) and 2 Sb at 2.93 Å", "Si2": "6 Rh at 2.37 to 2.63 Å and 2 Si at 2.79 Å", "Si3": "6 Rh (2 at 2.42, 2 at 2.44 and 2 at 2.51 Å) and 2 Si at 2.79 Å", "Sb": "6 Rh at 2.55 to 2.67 Å and 2 Si at 2.93 Å"}, "shortest_distances_of_other_pairs_Å": {"Sb–Sb": 3.4}, "lowest_mixture_of_other_formulas": [{"formula": "RhSi", "space_group": "Pnma", "share_of_atoms": 0.5, "formation_energy_eV_per_atom": -0.846, "structure_is_from": "the Materials Project"}, {"formula": "Rh3Si2", "space_group": "P-3m1", "share_of_atoms": 0.312, "formation_energy_eV_per_atom": -0.858, "structure_is_from": "the Materials Project"}, {"formula": "RhSb2", "space_group": "P2_1/c", "share_of_atoms": 0.188, "formation_energy_eV_per_atom": -0.505, "structure_is_from": "the Materials Project"}], "energy_above_that_mixture_meV_per_atom": 74}, "structure": {"cell": {"a": 5.575, "b": 3.4, "c": 6.38, "beta": 90.52}, "sites": [["Rh", "1a", 0, 0, 0], ["Rh", "1a", 0.4812, 0, 0.8792], ["Rh", "1b", 0.0046, 0.5, 0.3753], ["Rh", "1b", 0.4961, 0.5, 0.4509], ["Si", "1a", 0.202, 0, 0.586], ["Si", "1a", 0.678, 0, 0.2394], ["Si", "1b", 0.3105, 0.5, 0.1034], ["Sb", "1b", 0.8173, 0.5, 0.7464]], "relaxed_in": "r²SCAN", "before_relaxation": {"source": "a calculated one from the Open Quantum Materials Database", "space_group": "Pm", "cell": {"a": 5.624, "b": 3.409, "c": 6.429, "beta": 90.53}, "sites": [["Rh", "1a", 0, 0, 0], ["Rh", "1a", 0.4808, 0, 0.878], ["Rh", "1b", 0.0012, 0.5, 0.3734], ["Rh", "1b", 0.4936, 0.5, 0.4512], ["Si", "1a", 0.2026, 0, 0.5855], ["Si", "1a", 0.6783, 0, 0.2386], ["Si", "1b", 0.309, 0.5, 0.1029], ["Sb", "1b", 0.8155, 0.5, 0.7455]]}}, "notes_on_the_results": {"notes": ["No lower state came from starting with parallel spins."]}, "run_times": {"relaxation_and_ground_state": ["The learned potential PET-MAD, first guess at the structure, which DFT may not use (8 atoms): 13 s on 4 vCPUs (AMD EPYC).", "r²SCAN single point, 4 runs (8 atoms): from 14 s (80 k-points, spin-polarised) to 28 s (280 k-points, spin-polarised, light settings) on 4 vCPUs (AMD EPYC), summing to 77 s.", "r²SCAN single point (8 atoms, 720 k-points): 11 s on 16 vCPUs (AMD EPYC).", "r²SCAN relaxation (8 atoms, 320 k-points, 8 steps): 18 s on 16 vCPUs (AMD EPYC).", "r²SCAN single point with band energies (8 atoms, 360 k-points, bands at 497 k-points): 18 s on 16 vCPUs (AMD EPYC).", "r²SCAN single point with density of states (8 atoms, 180 k-points, 1,440-point k-mesh for the density of states): 13 s on 16 vCPUs (AMD EPYC).", "r²SCAN+SOC single point with density of states (8 atoms, 180 k-points, 1,440-point k-mesh for the density of states): 40 s on 16 vCPUs (AMD EPYC).", "Together these used 33 vCPU-minutes."]}}